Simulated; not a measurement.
{"formula": "SrCa5Se6", "space_group": "C2/m", "property": "relaxed structure and formation energy", "method": {"name": "r²SCAN+rVV10", "program": "dft", "known_error": "On compounds with a large volume per atom in our tests, it missed measured formation enthalpies by 0.06 eV per atom and volumes by 1.7% on average. Its competing phases and elements may have used one too. Put on one zero, their energies agreed within 0.13 meV per atom in nine of ten, but about one magnetic run in fifty ended in another state."}, "notes": ["A learned potential took the relaxation's first steps, and DFT finished it. No distortion of lower symmetry was looked for, except any that an order of spins or orbitals brings, so the crystal may be unstable against one.", "The hull is built from a list of measured and predicted phases of these elements, in the same method. Most of those were relaxed by a learned potential and then loosely by DFT, which in a few left the potential's cell as it was.", "A label such as Ca1 counts that element's sites, in the structure's order.", "The formation energy is relative to fcc Sr (ferromagnetic in r²SCAN+rVV10, unlike the real metal; the moments lower that metal by about 8 meV per Sr atom), fcc Ca and trigonal Se.", "Our list of phases has no other structure of this formula, so none was compared.", "The gap in r²SCAN+rVV10 is typically 20 to 30% too narrow, by our tests."], "values": {"formation_energy_eV_per_atom": -2.337, "energy_above_hull_meV_per_atom": 8, "cohesive_energy_eV_per_atom": 4.77, "band_gap_eV": 2.47, "gap_is_direct": false, "least_direct_gap_eV": 3.13, "density_g_per_cm3": 3.97, "volume_Å3_per_atom": 26.55, "magnetic_order": "none", "dimensions_of_bonding": 3, "is_polar": false, "nearest_neighbours_Å": {"Ca–Se": 2.92, "Sr–Se": 3.05}, "neighbours": {"Sr": "6 Se at 3.05 Å [SrSe₆ octahedron]", "Ca1": "6 Se (2 at 2.92 and 4 at 2.99 Å) [CaSe₆ octahedron]", "Ca2": "6 Se (2 at 2.97 and 4 at 2.98 Å) [CaSe₆ octahedron]", "Ca3": "6 Se (2 at 2.93, 2 at 2.98 and 2 at 2.99 Å) [CaSe₆ octahedron]", "Se1": "5 Ca (1 at 2.92 and 4 at 2.98 Å) and 1 Sr at 3.05 Å", "Se2": "5 Ca at 2.93 to 2.99 Å and 1 Sr at 3.05 Å"}, "lowest_mixture_of_other_formulas": [{"formula": "CaSe", "space_group": "Fm-3m", "share_of_atoms": 0.833, "formation_energy_eV_per_atom": -2.337, "structure_is_from": "the Materials Project"}, {"formula": "SrSe", "space_group": "Fm-3m", "share_of_atoms": 0.167, "formation_energy_eV_per_atom": -2.388, "structure_is_from": "the Materials Project"}], "energy_above_that_mixture_meV_per_atom": 8}, "structure": {"cell": {"a": 7.308, "b": 12.658, "c": 7.307, "beta": 109.48}, "sites": [["Sr", "2a", 0, 0, 0], ["Ca", "2d", 0, 0.5, 0.5], ["Ca", "4g", 0, 0.333, 0], ["Ca", "4h", 0, 0.1658, 0.5], ["Se", "4i", 0.256, 0, 0.7452], ["Se", "8j", 0.2447, 0.3295, 0.7458]], "relaxed_in": "r²SCAN+rVV10", "before_relaxation": {"source": "a calculated one from the Alexandria database", "space_group": "C2/m", "cell": {"a": 7.377, "b": 12.776, "c": 7.375, "beta": 109.49}, "sites": [["Sr", "2a", 0, 0, 0], ["Ca", "2d", 0, 0.5, 0.5], ["Ca", "4g", 0, 0.3329, 0], ["Ca", "4h", 0, 0.1659, 0.5], ["Se", "4i", 0.2561, 0, 0.7452], ["Se", "8j", 0.2447, 0.3295, 0.7458]]}}, "notes_on_the_results": {"notes": ["Through its 6 Se, Sr shares edges with 12 Ca, and corners with 6 Ca. Through their 6 Se, Ca1 and Ca3 each share edges with 2 Sr and 10 Ca, and corners with 2 Sr and 4 Ca (Ca–Se–Ca 177 to 178°). Through its 6 Se, Ca2 shares edges with 3 Sr and 9 Ca, and corners with 6 Ca (Ca–Se–Ca 177 to 178°).", "The relaxed crystal is itself among the listed phases, one from Alexandria.", "No moments survive from a start with parallel spins.", "The band gap is indirect, from Γ to the zone-boundary point k = (0, 1, 0). The least direct gap lies at a point near k = (0, 0.85, 0). Here k is in the reciprocal axes of the conventional cell."]}, "run_times": {"relaxation_and_ground_state": ["The learned potential PET-MAD, first guess at the structure, which DFT may not use (12 atoms): 19 s on 4 vCPUs (AMD EPYC).", "r²SCAN+rVV10 single point (12 atoms, 3×3×3 k-mesh, spin-polarised): 16 s on 4 vCPUs (AMD EPYC).", "r²SCAN+rVV10 single point (12 atoms, 5×5×5 k-mesh): 10 s on 16 vCPUs (AMD EPYC).", "r²SCAN+rVV10 relaxation (12 atoms, 3×3×3 k-mesh, 5 steps): 9 s on 16 vCPUs (AMD EPYC).", "r²SCAN+rVV10 single point with band energies, 3 runs (12 atoms, 36 k-points): from 9 s (bands at 34 k-points) to 12 s (bands at 84 k-points) on 16 vCPUs (AMD EPYC), summing to 31 s.", "Together these used 16 vCPU-minutes."]}}